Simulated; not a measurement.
{"formula": "CaNi5Si2", "space_group": "Immm", "property": "plasma frequency and Fermi velocity", "method": {"name": "r²SCAN", "program": "The DFT code and BoltzTraP2 26.3.1", "known_error": "In our tests on 28 metals, its plasma frequencies missed the measured ones by 13% in the median and were mostly too high, most of all in the magnets Fe and FeSn, at 1.7 and 2.6 times the measured."}, "notes": ["BoltzTraP2 interpolated the bands from 2404 irreducible k-points. The sums over the Fermi surface are at 300 K, without spin–orbit coupling. The plasma frequency is Drude's, unscreened. All electrons are taken to have one mean free path λ, which isn't calculated. Correlations that make electrons heavier are left out."], "values": {"plasma_frequency_eV": 3.83, "rms_fermi_velocity_1e5_m_per_s": 3.77, "resistivity_times_mean_free_path_1e-16_ohm_m2": 13.9, "lowest_plasma_frequency_eV": 2.87, "highest_plasma_frequency_eV": 5.03, "resistivity_times_mean_free_path_along_best_axis_1e-16_ohm_m2": 8.23, "resistivity_times_mean_free_path_along_worst_axis_1e-16_ohm_m2": 23.3}, "structure": {"cell": {"a": 3.55, "b": 6.529, "c": 9.133}, "sites": [["Ca", "2a", 0, 0, 0], ["Ni", "2d", 0.5, 0, 0.5], ["Ni", "8l", 0, 0.1876, 0.3489], ["Si", "4j", 0.5, 0, 0.257]], "relaxed_in": "r²SCAN", "starting_structure": "a calculated one from the Alexandria database"}, "ground_state": {"method": "r²SCAN", "program": "dft", "energy_above_hull_meV_per_atom": 34, "magnetic_order": "none"}, "notes_on_the_results": {"notes": ["The plasma frequency is 5.03 eV along b, 3.24 along a and 2.87 along c, with a root mean square of 3.83. On their own k-mesh, these sums have 0.52 states per eV and atom at the Fermi level.", "The resistivity times λ is 8.23 × 10⁻¹⁶ Ω m² along b, 19.2 along a and 23.3 along c, with a harmonic mean of 13.9."]}, "run_times": {"this_property": ["r²SCAN single point with band energies (8 atoms, 540 k-points, bands at 120 k-points): 18 s on 4 vCPUs (AMD EPYC).", "r²SCAN single point with band energies, 7 runs (8 atoms, 540 k-points): from 13 s (bands at 335 k-points) to 20 s (bands at 1,202 k-points) on 16 vCPUs (AMD EPYC), summing to 1.8 min.", "BoltzTraP2, band interpolation and Boltzmann transport, 4 runs (8 atoms, 5 bands): from 4 s (120 irreducible k-points) to 31 s (2,404 irreducible k-points) on 4 vCPUs (Intel Xeon), summing to 47 s.", "Together these used 33 vCPU-minutes."]}}